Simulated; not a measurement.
{"formula": "Y2In3PuTe6", "space_group": "C2/m", "property": "relaxed structure and formation energy", "method": {"name": "r²SCAN+rVV10", "program": "dft", "known_error": "On compounds of Pa to Cm in our tests, with or without rVV10, it missed over 50 measured formation enthalpies by 0.07 to 0.08 eV per atom and 147 volumes by 2.2% on average."}, "notes": ["A learned potential took the relaxation's first steps, and DFT finished it. No distortion of lower symmetry was looked for, except any that an order of spins or orbitals brings, so the crystal may be unstable against one.", "The values with spin–orbit coupling rest on a further run, with no atom moved and the spins started along c. All the others leave it out. With Pa to Cm we haven't tested the coupling's effect on the formation energy against measurement, and it can differ much between functionals and between programs.", "The hull is built from a list of measured and predicted phases of these elements, in the same method. Most of those were relaxed by a learned potential and then loosely by DFT, which in a few left the potential's cell as it was.", "In our tests the cohesive energies of 22 transition metals missed by 0.4 eV per atom on average, and a compound carries its elements' errors in proportion.", "In our tests the cohesive energies of Th to Cm missed by up to 1 eV per atom.", "The density takes Pu's mass number as 244.", "A label such as In1 counts that element's sites, in the structure's order.", "Our list of phases has no other structure of this formula, so none was compared.", "A partly filled 5f shell has several states in r²SCAN, and a calculation can end in one that is up to 0.1 eV per atom above the lowest, with another gap and another ranking of the magnetic orders.", "The moments on plutonium are the spins alone, without the orbital moment, which opposes the spin and is usually as large or larger. The real moments on plutonium, and their order, may be quite different, or they may vanish. With five 5f electrons plutonium's real moment is about 1 μB at most, and with six it is zero, so a larger spin here doesn't mean a larger real moment.", "Plutonium has no stable isotope, so this crystal is radioactive.", "Its gap is called direct or indirect in the zone of the magnetic cell, which is twice as large as the crystal's primitive cell and folds its bands.", "r²SCAN+rVV10 can choose the wrong magnetic order, or give one to a crystal that really has none."], "caution": "Some of these results are doubtful; see the notes after them.", "structure": {"cell": {"a": 7.661, "b": 13.212, "c": 8.368, "beta": 107.65}, "sites": [["Y", "4g", 0, 0.1669, 0], ["In", "2c", 0, 0, 0.5], ["In", "4h", 0, 0.3339, 0.5], ["Pu", "2b", 0, 0.5, 0], ["Te", "4i", 0.2347, 0, 0.2222], ["Te", "8j", 0.2443, 0.3307, 0.2238]], "relaxed_in": "r²SCAN+rVV10", "before_relaxation": {"source": "a calculated one from the Alexandria database", "space_group": "C2/m", "cell": {"a": 7.688, "b": 13.314, "c": 8.449, "beta": 107.66}, "sites": [["Y", "4g", 0, 0.1668, 0], ["In", "2c", 0, 0, 0.5], ["In", "4h", 0, 0.3338, 0.5], ["Pu", "2b", 0, 0.5, 0], ["Te", "4i", 0.236, 0, 0.2207], ["Te", "8j", 0.2425, 0.3312, 0.2214]]}}, "values": {"formation_energy_eV_per_atom": -1.081, "energy_above_hull_meV_per_atom": 32, "cohesive_energy_eV_per_atom": 4.03, "band_gap_eV": 0.23, "gap_is_direct": false, "least_direct_gap_eV": 0.33, "density_g_per_cm3": 6.3, "volume_Å3_per_atom": 33.63, "magnetic_order": "antiferromagnetic", "kind_of_order_is_decided_in_this_method": true, "net_moment_μB_per_formula_unit": 0.0, "formation_energy_with_spin_orbit_eV_per_atom": -1.063, "band_gap_with_spin_orbit_eV": 0.22, "dimensions_of_bonding": 3, "is_polar": false, "nearest_neighbours_Å": {"Y–Te": 3.09, "Pu–Te": 3.14, "In–Te": 3.34}, "neighbours": {"Y": "6 Te at 3.09 Å [YTe₆ octahedron]", "In1": "6 Te (2 at 3.34 and 4 at 3.38 Å) [InTe₆ octahedron, angles 81 to 99°]", "In2": "6 Te (2 at 3.34 and 4 at 3.39 Å) [InTe₆ octahedron, angles 81 to 99°]", "Pu": "6 Te at 3.14 Å [PuTe₆ octahedron]", "Te1": "2 Y at 3.09 Å, 1 Pu at 3.14 Å and 3 In (1 at 3.34 and 2 at 3.39 Å)", "Te2": "2 Y at 3.09 Å, 1 Pu at 3.14 Å and 3 In (1 at 3.34, 1 at 3.38 and 1 at 3.39 Å)"}, "lowest_mixture_of_other_formulas": [{"formula": "Y2Te3", "space_group": "Fddd", "share_of_atoms": 0.417, "formation_energy_eV_per_atom": -1.685, "structure_is_from": "the Materials Project"}, {"formula": "In4Te3", "space_group": "Pnnm", "share_of_atoms": 0.324, "formation_energy_eV_per_atom": -0.377, "structure_is_from": "the Materials Project"}, {"formula": "Pu3Te4", "space_group": "I-43d", "share_of_atoms": 0.194, "formation_energy_eV_per_atom": -1.486, "structure_is_by_analogy": true}, {"formula": "In", "share_of_atoms": 0.065}], "energy_above_that_mixture_meV_per_atom": 32}, "notes_on_the_results": {"notes": ["Through its 6 Te, Y shares edges with 3 Y, 6 In and 3 Pu, and corners with 6 In. Through its 6 Te, each In shares edges with 4 Y, 6 In and 2 Pu, and corners with 4 Y and 2 Pu. Through its 6 Te, Pu shares edges with 6 Y and 6 In, and corners with 6 In.", "The formation energy is relative to hcp Y (ferromagnetic in r²SCAN+rVV10, unlike the real metal; the moments lower that metal by about 40 meV per Y atom), fcc In, distorted δ-Pu (not its usual form, antiferromagnetic in r²SCAN+rVV10, unlike the real metal) and trigonal Te.", "Spin–orbit coupling changes the gap by at most a third, and on average narrows the direct gaps by under a third of the least one, so the bands are taken not to be inverted by it. Its band edges weren't searched for again with spin–orbit coupling, so its gap with that may be too wide.", "In r²SCAN+rVV10, a gap as narrow as this crystal's is often half the real one, or less."]}, "run_times": {"relaxation_and_ground_state": ["The learned potential PET-OMat, first guess at the structure, which DFT may not use (12 atoms): 7 s on 4 vCPUs (AMD EPYC).", "r²SCAN+rVV10 single point (12 atoms, 3×3×3 k-mesh, spin-polarised): 4.9 min on 4 vCPUs (Intel Xeon).", "r²SCAN+rVV10 single point, 11 runs (spin-polarised, light settings): from 96 s (12 atoms, 120 k-points) to 5.0 min (24 atoms, 72 k-points) on 16 vCPUs, summing to 30 min.", "r²SCAN+rVV10 relaxation, 5 runs (spin-polarised): from 4.4 min (12 atoms, 48 k-points, 7 steps) to 14 min (12 atoms, 288 k-points, 4 steps) on 16 vCPUs (Intel Xeon), summing to 48 min.", "r²SCAN+rVV10 relaxation, 2 runs (24 atoms, spin-polarised): 78 min (24 k-points, 7 steps) and 1.7 h (144 k-points, 2 steps) on 32 vCPUs (Intel Xeon).", "r²SCAN+rVV10 relaxation, with its SCF unconverged, 2 runs (24 atoms, spin-polarised): 7.7 min (24 k-points) and 57 min (144 k-points) on 16 vCPUs (Intel Xeon).", "r²SCAN+rVV10 single point with band energies, 3 runs (24 atoms, spin-polarised): from 4.2 min (16 k-points, bands at 13 k-points) to 15 min (144 k-points, bands at 81 k-points) on 16 vCPUs (Intel Xeon), summing to 31 min.", "r²SCAN+rVV10+SOC single point with band energies (24 atoms, 16 k-points, bands at 13 k-points): 32 min on 16 vCPUs (Intel Xeon).", "Together these used 151 vCPU-hours."]}}